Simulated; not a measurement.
{"material": "an amorphous solid of 11.0% Si, 89.0% Te by atoms", "nominal_atomic_percent": {"Si": 11.0, "Te": 89.0}, "how_its_cells_were_made": "A learned potential (a NEP) cooled 6 melts of about 100 atoms (starting temperature 1200 K) at 0.7 K/ps, under 0.3 GPa, and another, PET-MAD, annealed them. VASP, in r²SCAN+rVV10 without spin, then relaxed each glass's atoms and volume at 0 K. The melts were cooled under a load, which was chosen to bring six trial glasses near their measured densities. So fast a quench leaves more disorder than a real glass has, and the composition may really crystallise or unmix.", "cell": "Number 3 of 6. One cell's values scatter about the glass's.", "atoms_in_the_cell": {"Si": 11, "Te": 89}, "structure": {"method": "A learned potential's quench, last relaxed in r²SCAN+rVV10 by our DFT code.", "cubic_cell_side_angstrom": 15.439, "positions_angstrom": {"Si": [[13.66, 14.68, 7.34], [1.18, 12.56, 5.92], [11.09, 7.22, 15.26], [0.4, 10.5, 12.65], [7.78, 5.92, 1.0], [1.54, 8.99, 0.45], [5.2, 10.29, 8.82], [7.28, 11.3, 8.11], [7.3, 9.06, 4.8], [9.8, 0.85, 11.46], [5.01, 2.79, 5.46]], "Te": [[15.31, 0.67, 10.49], [11.85, 10.24, 12.14], [6.16, 13.98, 9.93], [1.63, 5.29, 5.82], [15.05, 9.79, 10.38], [10.88, 6.73, 8.95], [7.46, 7.5, 14.44], [2.62, 0.42, 10.21], [4.56, 8.41, 7.29], [6.3, 0.26, 13.92], [3.31, 11.9, 9.19], [11.49, 13.25, 0.82], [5.16, 2.59, 2.94], [6.85, 5.11, 9.57], [13.64, 2.52, 13.01], [7.85, 6.66, 4.88], [12.73, 2.52, 2.46], [6.97, 12.65, 3.88], [13.06, 14.48, 4.9], [14.98, 8.83, 14.35], [9.39, 13.8, 4.47], [4.23, 13.32, 1.31], [3.57, 14.73, 3.72], [0.58, 2.92, 14.39], [12.34, 1.93, 5.18], [10.0, 15.24, 2.22], [3.51, 5.81, 0.68], [14.86, 5.75, 9.21], [9.31, 10.2, 13.36], [12.87, 10.86, 6.07], [3.12, 1.38, 6.41], [9.86, 0.72, 13.95], [13.31, 6.03, 14.93], [13.49, 9.41, 2.16], [13.94, 6.15, 4.72], [14.59, 1.51, 7.95], [11.29, 14.31, 8.16], [8.72, 11.76, 10.14], [1.39, 2.84, 4.49], [10.08, 6.36, 1.98], [5.4, 8.95, 10.95], [3.28, 2.77, 8.98], [1.09, 10.29, 4.7], [2.88, 10.77, 12.73], [3.46, 8.24, 14.31], [4.85, 9.64, 4.87], [14.31, 12.17, 1.35], [15.17, 12.75, 8.03], [7.69, 3.54, 0.24], [13.66, 8.46, 7.24], [6.65, 14.76, 1.14], [11.44, 9.9, 3.97], [14.53, 12.67, 12.61], [3.43, 4.82, 11.51], [1.7, 7.31, 2.32], [1.24, 7.53, 10.32], [8.24, 12.53, 14.85], [5.95, 6.43, 2.73], [3.57, 13.01, 6.59], [1.66, 11.33, 1.32], [15.41, 14.94, 0.47], [5.5, 9.34, 0.88], [5.34, 4.41, 13.81], [7.73, 7.68, 10.04], [1.13, 5.25, 12.97], [11.54, 14.56, 10.89], [10.95, 10.11, 9.5], [9.81, 6.5, 13.25], [7.9, 10.27, 2.55], [11.08, 4.03, 7.99], [14.8, 4.34, 2.6], [10.6, 3.22, 10.96], [7.91, 2.73, 3.36], [1.14, 14.28, 13.5], [11.91, 3.62, 14.9], [8.82, 9.98, 6.6], [12.75, 6.33, 10.93], [11.51, 4.91, 5.3], [4.12, 1.88, 14.01], [5.74, 11.49, 14.39], [1.07, 8.77, 6.97], [4.44, 5.1, 6.32], [7.37, 0.94, 10.57], [11.26, 9.76, 0.1], [0.77, 14.39, 4.21], [7.32, 2.2, 6.18], [6.95, 13.67, 7.25], [7.94, 4.02, 11.85], [12.64, 15.34, 14.69]]}}, "density": {"method": "The volume that VASP's r²SCAN+rVV10 gave after the learned potential's quench.", "known_error": "It was about 4% under the measured density in 32 chalcogenide glasses and films.", "g_per_cm3": 5.26}, "thermal_conductivity": {"method": "Calculated by the harmonic theory of Allen and Feldman, in r²SCAN+rVV10 without spin, by our plane-wave PAW DFT code. That relaxed the cell's atoms again at its volume, to 0.003 eV/Å, and found its force constants by perturbation theory, at 300 eV and Γ. They were interpolated to 4×4×4 wavevectors, with the long-ranged forces of the Born charges. A mode's diffusivity sums its couplings to the others by the heat flux, and we gave that sum's delta function a Gaussian's standard deviation of 0.27 meV, which is four spacings of the lower half of the modes. The modes have Bose–Einstein statistics, and the structure is frozen at every temperature. Anharmonicity, the long free paths of sound waves, any electrons' heat and a film's interfaces are left out.", "known_error": "It usually reads low, and it failed its check on changes. For about 35 chalcogenide glasses and films at room temperature, it gave a median of about 0.75 of the measured value, and 0.6 to 1.15 for eight in ten. Most bulk selenides read about 0.7, as did Ge₂Sb₂Te₅, the best-measured film, while one laboratory's films and two Te-rich glasses mostly read high. It followed the changes among bulk Ge–Ga–Se glasses, but among like tellurides it did worse than assuming none. Other temperatures are unchecked, and many such glasses soften or crystallise below 600 K.", "cautions": ["Some of these results are doubtful; see the notes after them."], "at_300_k_w_per_m_k": 0.127, "along_x_y_and_z_at_300_k_w_per_m_k": [0.134, 0.118, 0.128], "by_temperature_w_per_m_k": {"100 K": 0.121, "150 K": 0.124, "200 K": 0.126, "250 K": 0.126, "300 K": 0.127, "400 K": 0.127, "500 K": 0.127, "600 K": 0.127}, "notes_on_the_results": {"cautions": ["In this cell, some interpolated modes away from Γ are imaginary, and are left out."]}}, "dielectric_response": {"method": "Perturbation theory in r²SCAN+rVV10 by our DFT code, on one shifted k-point, with the ions' part from the harmonic modes at Γ. One soft mode can dominate that part in a cell.", "known_error": "These weren't checked against measurements, and defect levels in a quenched cell's gap can inflate them. In 99 chalcogenide cells the electronic constant was a median 6% above that of a method in VASP, and the static one 9%. In this cell, the program warned that the k-points may be too few for this response.", "electronic_dielectric_constant": 16.0, "static_dielectric_constant": 52.8, "mean_born_charges_e": {"Si": 2.01, "Te": -0.25}}, "run_times": ["r²SCAN+rVV10 relaxation, perturbation theory with a field and Allen–Feldman sums in our DFT code (100 atoms): 3,937 s on 16 vCPUs (AMD EPYC)."]}